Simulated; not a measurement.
{"formula": "BaPt2Sb2", "space_group": "C2/m", "property": "plasma frequency and Fermi velocity", "method": {"name": "r²SCAN", "program": "The DFT code and BoltzTraP2 26.3.1", "known_error": "In our tests on 28 metals, its plasma frequencies missed the measured ones by 13% in the median and were mostly too high, most of all in the magnets Fe and FeSn, at 1.7 and 2.6 times the measured."}, "notes": ["BoltzTraP2 interpolated the bands from 4888 irreducible k-points. The sums over the Fermi surface are at 300 K, without spin–orbit coupling. The plasma frequency is Drude's, unscreened. All electrons are taken to have one mean free path λ, which isn't calculated. Correlations that make electrons heavier are left out."], "values": {"plasma_frequency_eV": 3.96, "rms_fermi_velocity_1e5_m_per_s": 5.49, "resistivity_times_mean_free_path_1e-16_ohm_m2": 18.9, "lowest_plasma_frequency_eV": 2.38, "highest_plasma_frequency_eV": 4.57, "resistivity_times_mean_free_path_along_best_axis_1e-16_ohm_m2": 13.7, "resistivity_times_mean_free_path_along_worst_axis_1e-16_ohm_m2": 57.6}, "structure": {"cell": {"a": 6.792, "b": 6.809, "c": 10.544, "beta": 91.49}, "sites": [["Ba", "4i", 0.2452, 0, 0.2459], ["Pt", "4g", 0, 0.2126, 0], ["Pt", "4i", 0.2532, 0, 0.6198], ["Sb", "4h", 0, 0.2502, 0.5], ["Sb", "4i", 0.2769, 0, 0.8805]], "relaxed_in": "r²SCAN", "starting_structure": "a calculated one from the Open Quantum Materials Database"}, "ground_state": {"method": "r²SCAN", "program": "dft", "energy_above_hull_meV_per_atom": 0, "magnetic_order": "none"}, "notes_on_the_results": {"notes": ["The plasma frequency is 4.57 eV along b, 4.52 along a and 2.38 normal to the ab plane, with a root mean square of 3.96.", "The resistivity times λ is 13.7 × 10⁻¹⁶ Ω m² along b, 14.6 along a and 57.6 normal to the ab plane, with a harmonic mean of 18.9."]}, "run_times": {"this_property": ["r²SCAN single point with band energies, 13 runs (10 atoms, 192 k-points): from 12 s (bands at 86 k-points) to 42 s (bands at 1,222 k-points) on 16 vCPUs (AMD EPYC), summing to 6.1 min.", "BoltzTraP2, band interpolation and Boltzmann transport, 4 runs (10 atoms, 5 bands): from 3 s (86 irreducible k-points) to 15 s (1,720 irreducible k-points) on 4 vCPUs (AMD EPYC), summing to 29 s.", "BoltzTraP2, band interpolation and Boltzmann transport (10 atoms, 5 bands, 4,888 irreducible k-points): 60 s on 32 vCPUs (AMD EPYC).", "Together these used 2.2 vCPU-hours."]}}